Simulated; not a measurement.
{"formula": "BiOI", "space_group": "P4/nmm", "property": "the phonon spectrum, its stability, and the vibrational entropy and zero-point energy", "method": {"name": "harmonic phonons, starting from the crystal as relaxed in r²SCAN+rVV10", "program": "dft", "settings": {"functional": "PBEsol"}, "run_in": "PBEsol", "as_run": ["The crystal was first relaxed again in that method, from 24.52 to 24.54 Å³ per atom. That method has no dispersion forces, so the low modes that move whole layers, chains or molecules are unsure.", "The LO–TO splitting is from Born charges and ε∞ found by perturbation theory with PBEsol."], "by_quantity": ["standard entropy: PBEsol, harmonic, at 298 K, on the crystal relaxed again in that", "heat capacity: PBEsol, harmonic, at constant volume, at 298 K, on the crystal relaxed again in that", "highest phonon at Γ without LO–TO splitting: PBEsol, harmonic, on the crystal relaxed again in that"], "in_general": "Force constants come from frozen waves, after relaxing the crystal again if the functional is another, and the LO–TO splitting from Born charges. Anharmonicity is left out, so a structure that heat keeps stable can have imaginary modes. Soft modes depend strongly on the cell, and therefore on the functional. Nine in ten simple crystals' entropies lie within 6% of measured ones (76 tests; CRC Handbook; Robie and Hemingway, 1995). The DFT code gives the forces and Born charges. Our own scripts find the force constants and frequencies at the calculated wavevectors. phonopy interpolates between them, and the scripts sum over its modes."}, "notes": ["Dispersion: every mode's frequency in cm⁻¹ along three lines from Γ, in the reciprocal axes of the conventional cell, up to the wave that doubles the primitive cell. A point with * is interpolated. At ζ = 0 the modes have the field of a long wave along that line."], "caution": "Some of these results are doubtful; see the notes after them.", "structure": {"origin_choice": 2, "cell": {"a": 3.99, "c": 9.239}, "sites": [["Bi", "2c", 0.25, 0.25, 0.1319], ["O", "2a", 0.75, 0.25, 0], ["I", "2c", 0.25, 0.25, 0.6689]], "relaxed_in": "r²SCAN+rVV10", "starting_structure": "a measured one from the Crystallography Open Database"}, "values": {"has_no_imaginary_phonon_by_PBEsol": true, "lowest_optical_phonon_at_Γ_(negative_if_imaginary)_by_PBEsol_in_cm⁻¹": 53, "highest_phonon_at_Γ_without_the_LO_shift_by_PBEsol_in_cm⁻¹": 437, "lowest_phonon_among_the_waves_that_double_the_cell_(negative_if_imaginary)_by_PBEsol_in_cm⁻¹": 11, "most_imaginary_phonon_(negative_or_0_if_there_is_none)_by_PBEsol_in_cm⁻¹": 0, "top_of_the_phonon_spectrum_by_PBEsol_in_cm⁻¹": 480, "mean_phonon_frequency_by_PBEsol_in_cm⁻¹": 171, "ratio_of_the_lowest_phonon_gap's_upper_edge_to_its_lower_(1_if_there_is_no_gap)_by_PBEsol": 1.58, "zero-point_energy_by_PBEsol_in_meV_per_atom": 31.9, "vibrational_entropy_at_298_K_by_PBEsol_in_J/(K·mol_of_atoms)": 38.6, "harmonic_heat_capacity_at_298_K_by_PBEsol_in_J/(K·mol_of_atoms)": 22.9}, "notes_on_the_results": {"notes": ["Harmonic phonons with PBEsol, by frozen waves at 7 distinct wavevectors, interpolated by phonopy from a superlattice that is at least 11 Å across. The crystal was first relaxed again in that method, from 24.52 to 24.54 Å³ per atom. That method has no dispersion forces, so the low modes that move whole layers, chains or molecules are unsure. The LO–TO splitting is from Born charges and ε∞ found by perturbation theory with PBEsol.", "Structure in PBEsol: {\"group\": \"P4/nmm\", \"origin\": 2, \"cell\": {\"a\": 3.976, \"c\": 9.314}, \"sites\": [[\"Bi\", \"2c\", 0.25, 0.25, 0.1317], [\"O\", \"2a\", 0.75, 0.25, 0], [\"I\", \"2c\", 0.25, 0.25, 0.6725]]} Neighbours: Bi has 4 O at 2.34 Å and 4 I at 3.35 Å [BiO₄I₄ square antiprism]. O has 4 Bi at 2.34 Å. I has 4 Bi at 3.35 Å. The shortest Bi–Bi distance is 3.73 Å.", "Stability: no mode is imaginary at the wavevectors that were calculated, and the interpolation finds none between them, though it can miss a weak instability to a uniform strain.", "At Γ the optical modes are at 53 (×2), 58 (×2), 67 (×2), 82, 95, 152, 255 (×2), 356, 399 (×2) and 437 cm⁻¹. That is without the field of a longitudinal wave, with which the highest is 480 cm⁻¹. No mode elsewhere is higher.", "On the zone's boundary, where a wave doubles the cell, the lowest mode at each point is 11 cm⁻¹ at Z, 60 cm⁻¹ at R, 60 cm⁻¹ at X, 67 cm⁻¹ at M and 68 cm⁻¹ at A. The softest has 67% of its kinetic energy on Bi and 29% on I, and moves the atoms mostly perpendicular to c.", "Branches, with each element's share of their kinetic energy: 12 from 0 to 152 cm⁻¹ (50% I, 49% Bi); 6 from 239 to 480 cm⁻¹ (98% O). The gap between them is 87 cm⁻¹ wide, and the frequency of its upper edge is 1.58 times that of its lower edge.", "The mean frequency is 171 cm⁻¹. By element it is 91 for Bi, 348 for O and 75 for I. At 298 K the root-mean-square displacement along one axis, averaged over all directions, is 0.106 Å for Bi, 0.103 Å for O and 0.122 Å for I. The displacements are rough, since they rest on long waves that slide layers, chains or molecules past one another.", "The zero-point energy is 31.9 meV per atom, and the vibrational free energy, with it, is −35 meV per atom at 298 K, −185 at 600 K and −442 at 1000 K. At 298 K the entropy is 38.6 and the heat capacity at constant volume 22.9 J/(K·mol of atoms), which is 92% of 3R. These leave out anharmonicity and thermal expansion.", "Along (ζ, 0, 0), ζ = 0: 0 (×3), 53, 58 (×2), 67 (×2), 82, 90, 95, 152, 255, 356, 383, 399 (×2), 437; ζ = 1/8*: 12, 17, 34, 54, 59, 65, 66, 76, 77, 97, 98, 146, 259, 347, 393, 393, 398, 425; ζ = 1/4*: 30, 35, 56, 58, 61, 66, 75, 75, 77, 103, 115, 137, 277, 336, 374, 394, 398, 406; ζ = 3/8*: 49, 50, 59, 62, 62, 65, 74, 81, 81, 95, 134, 139, 309, 334, 351, 378, 390, 392; ζ = 1/2: 60 (×2), 60 (×2), 62 (×2), 79 (×2), 84 (×2), 142 (×2), 340 (×2), 348 (×2), 384 (×2).", "Along (ζ, ζ, 0), ζ = 0: as above; ζ = 1/8*: 20, 27, 45, 58, 64, 66, 70, 74, 83, 96, 101, 142, 248, 353, 388, 392, 396, 421; ζ = 1/4*: 47, 49, 67, 68, 69, 75, 75, 77, 97, 98, 113, 142, 239, 340, 343, 351, 409, 429; ζ = 3/8*: 60, 63, 71, 77, 79, 80, 83, 86, 89 (×2), 140, 149, 247, 295, 306, 316, 428, 438; ζ = 1/2: 67 (×2), 76 (×2), 84 (×2), 86 (×2), 87 (×2), 151 (×2), 262 (×2), 295 (×2), 440 (×2).", "Along (0, 0, ζ), ζ = 0: 0 (×3), 53 (×2), 58 (×2), 67 (×2), 82, 104, 152, 255 (×2), 356, 399 (×2), 480; ζ = 1/8*: 4 (×2), 6, 53 (×2), 58 (×2), 67 (×2), 82, 104, 152, 255 (×2), 356, 399 (×2), 480; ζ = 1/4*: 8 (×2), 12, 53 (×2), 58 (×2), 67 (×2), 80, 105, 152, 255 (×2), 356, 399 (×2), 480; ζ = 3/8*: 11 (×2), 16, 54 (×2), 57 (×2), 67 (×2), 78, 105, 152, 255 (×2), 356, 399 (×2), 480; ζ = 1/2: 11 (×2), 17, 54 (×2), 57 (×2), 67 (×2), 78, 106, 152, 255 (×2), 356, 399 (×2), 480."], "on_the_method": {"caveats": ["Harmonic phonons with PBEsol, by frozen waves at 7 distinct wavevectors, interpolated by phonopy from a superlattice that is at least 11 Å across. The crystal was first relaxed again in that method, from 24.52 to 24.54 Å³ per atom. That method has no dispersion forces, so the low modes that move whole layers, chains or molecules are unsure."]}}, "run_times": {"this_calculation": ["PBEsol single point, 21 runs: from 7 s (6 atoms, 64 k-points) to 51 s (12 atoms, 72 k-points) on 4 vCPUs, summing to 9.3 min.", "PBEsol single point, 6 runs (24 atoms, 36 k-points): 10 to 43 s each on 16 vCPUs, summing to 2.0 min.", "PBEsol relaxation, 2 runs (6 atoms): 9 s (64 k-points, 7 steps) and 19 s (256 k-points, 4 steps) on 4 vCPUs (AMD EPYC).", "PBEsol single point with band energies, 3 runs (6 atoms, 64 k-points): from 5 s (bands at 17 k-points) to 10 s (bands at 31 k-points) on 4 vCPUs, summing to 24 s.", "PBEsol DFPT permittivity and Born charges with their ground state (6 atoms, 100 k-points, further k-points of its own for the field's response): 70 s on 4 vCPUs (Intel Xeon).", "phonopy, phonon spectrum and thermal properties from given force constants (6 atoms): 2 s on 4 vCPUs (Intel Xeon).", "phonopy, phonon dispersion from given force constants (6 atoms): 1 s on 4 vCPUs (Intel Xeon).", "Together these used 78 vCPU-minutes."]}}